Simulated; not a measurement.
{"formula": "HfMn4P2", "space_group": "P4_2/mnm", "property": "altermagnetism and spin splitting", "method": {"name": "r²SCAN", "program": "The DFT code and BoltzTraP2 26.3.1", "known_error": "Its classing of a given order agreed with a second analysis for all 137 antiferromagnets in our tests, and r²SCAN overstated the largest splitting by 40% in the one metal that we set against photoemission (Yang et al., arXiv:2405.12575)."}, "notes": ["The remaining notes are on the crystal's structure and ground state.", "r²SCAN can give a metal moments that are too large, or that the real one lacks, and can choose the wrong order."], "values": {"is_altermagnet": true, "largest_spin_moment_within_a_sphere_μB": 2.28, "wave_type": "d", "mean_splitting_in_the_top_1_eV_of_filled_states_eV": 0.078, "mean_splitting_in_the_bottom_1_eV_of_empty_states_eV": 0.08, "largest_splitting_in_those_filled_states_eV": 0.541, "largest_spin_polarisation_of_a_current_percent": 34, "is_clearly_below_other_sorts_of_order": null, "best_other_order_less_best_altermagnet_meV_per_magnetic_atom": 8.4}, "structure": {"cell": {"a": 6.945, "c": 3.737}, "sites": [["Hf", "2a", 0, 0, 0], ["Mn", "8i", 0.1561, 0.5903, 0], ["P", "4f", 0.2892, 0.2892, 0]], "relaxed_in": "r²SCAN", "starting_structure": "a calculated one, made by putting other elements into a structure from the Materials Project or the Crystallography Open Database and relaxing it with the learned potential PET-OMat"}, "ground_state": {"method": "r²SCAN", "program": "dft", "energy_above_hull_meV_per_atom": 59, "magnetic_order": "antiferromagnetic"}, "notes_on_the_results": {"notes": ["In the calculated order, spins are parallel out to 2.50 Å, and opposed in all of the Mn–Mn pairs at 2.57 Å. The real crystal's pattern can be another.", "It is an altermagnet, of d-wave type. No translation or inversion takes one spin's atoms to the other's, but a fourfold screw rotation does. So the two spins' bands are split, with a sign that changes across two surfaces through Γ. Of the orders that were searched, the best that isn't an altermagnet lies 8.4 meV per Mn higher. An order that alternates from cell to cell is no altermagnet. For each of the 5 distinct ways to double the cell, the one that is most like this order was also run, with no atom moved from this order's own relaxed structure. The lowest of those, which alternates across the (100) planes, lies 48 meV per Mn higher. The energy that is given for the best other order counts the lowest of the doubled cells too.", "The splittings leave out spin–orbit coupling, and are between each band and the same band of the other spin at its k-point. A mean splitting is over a mesh of 1,009 k-points that is skewed to keep off the planes where symmetry allows no splitting. The largest splitting found in the top 1 eV of the filled states is 0.54 eV, between −1.04 and −0.50 eV from the Fermi level, at a point near k = (0.12, 0.12, 0.5). Bands are paired in order of energy, which understates a splitting where they cross. By BoltzTraP2, at 300 K and with one relaxation time for both spins, a current is polarised by up to 34%, one way along [1 1 0] and the other way along [1 −1 0]. Here k is in the reciprocal axes of the conventional cell."]}, "run_times": {"this_property": ["r²SCAN single point with band energies (14 atoms, 450 k-points, bands at 504 k-points, spin-polarised): 45 s on 16 vCPUs (AMD EPYC).", "BoltzTraP2, band interpolation and Boltzmann transport for one spin (14 atoms, 9 bands, 205 irreducible k-points): 2 s on 16 vCPUs (AMD EPYC).", "r²SCAN single point, 6 runs (spin-polarised): from 20 s (14 atoms, 320 k-points) to 2.5 min (28 atoms, 160 k-points) on 16 vCPUs, summing to 7.3 min.", "Together these used 2.1 vCPU-hours."]}}